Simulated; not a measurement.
{"reaction": "GeMe3(SiH3) → GeMe3 + SiH3", "what": "Loss of SiH3 from trimethyl(silyl)germane as a radical, in the gas", "ligands": {"Me": "methyl", "SiH3": "silyl"}, "about": "Each species is calculated as one uncharged molecule in vacuum, in its lowest form found, whatever its form in a real solid, liquid or vapour. Molecules are chosen to fill series, and some have never been made.", "series": ["Loss of SiH3 from MMe3(SiH3) as a radical, in the gas", "Loss of X from GeMe3X as a radical, in the gas", "Loss of SiH3 from Ge(SiH3)Z3 as a radical, in the gas"], "method": {"program": "The DFT code, in Gaussian basis sets, with all electrons and scalar relativity (X2C).", "structures": "Shapes, conformers and spins were searched with the learned potential OrbMol-v2. The lowest few of each spin were then relaxed in PBE0-D3(BJ), which also gave the harmonic vibrations. That used x2c-TZVPPall on C and H, and the energies' basis on other atoms.", "energies": "Single points on those structures, each with a search for lower electronic states, in x2c-TZVPPall (quadruple zeta from K on) with added diffuse functions, and with no counterpoise correction. Open shells are unrestricted, and so is a singlet where that lowers it. Each species has the spin that is lowest in ωB97M-V, which is the main method. ωB97M(2) is a double hybrid.", "CCSD(T)": "On restricted Hartree–Fock orbitals, in x2c-TZVPPall, plus MP2's change on going to x2c-QZVPPall with added diffuse functions. Hf to Hg instead have cc-pwCVTZ-PP and cc-pwCVQZ-PP, with core potentials. The valence is correlated, with any shells just under it, and the rest is frozen. It isn't extrapolated to a complete basis.", "thermal_terms": "An ideal gas at 1 bar, of rigid rotors with PBE0-D3(BJ)'s unscaled harmonic vibrations. The entropy of modes under about 100 cm⁻¹ is damped by Grimme's formula. Only one conformer counts, so entropies and free energies of floppy molecules are rough. All the methods share these terms, and the spin–orbit shift.", "charges_and_bond_orders": "Intrinsic charges and spin populations come from the DFT code's own form of intrinsic atomic orbitals, and bond orders are Wiberg–Mayer indices in similar orbitals.", "spin_orbit_coupling": "Only degenerate radicals' first-order lowering is counted, from their PBE0 orbitals, or for a free atom from the DFT code's built-in PBE atom."}, "check_against_measurements": "On 36 measured main-group bond enthalpies (nearly all to H, halogens or alkyls, and none of them to Ga or In), ωB97M-V is off by a mean of 10 kJ/mol (3.1%), and passes the marks that were set beforehand. Its changes between like molecules are 18% off, and 40 of the 40 clear ones have the right sign. The other methods' mean errors are PBE0-D3(BJ) 4.7% on 39, r²SCAN-D4 5.4% on 39, ωB97M(2) 3.3%, CCSD(T) 3.3% on 38. Cases that the two ωB97M functionals were probably fitted to don't count for those.", "check_of_the_search": "Of 139 random reactions that were searched again, with 2.5 times the effort and other random starts, 0 of 263 species and 2 of 32 saddles came out over 4 kJ/mol lower. The largest fall in a barrier was 41 kJ/mol (13%). The reaction enthalpies moved by a mean of 0.1 kJ/mol (0.04%). That leaves out 1 whose repeat hadn't ended.", "products_less_reactants": {"enthalpy_at_298_K_kJ_per_mol": {"ωB97M-V": 307.1, "PBE0-D3(BJ)": 300.6, "r²SCAN-D4": 288.3, "ωB97M(2)": 311.6, "CCSD(T)": 309.8}, "agreement": "The 5 values agree on its sign. They span 23 kJ/mol, or 8% of ωB97M-V's.", "its_parts_kJ_per_mol": {"ωB97M-V electronic energy": 317.1, "spin–orbit shift": 0.0, "PBE0-D3(BJ) zero-point energy": -12.5, "heating to 298 K": 2.6}, "PBE0-D3(BJ)_entropy_at_298_K_J_per_mol_K": 163, "ωB97M-V_Gibbs_energy_at_1_bar_kJ_per_mol": {"298 K": 258, "500 K": 225, "700 K": 192}, "D3(BJ)_dispersion's_part_of_PBE0's_value_kJ_per_mol": 9.9}, "the_broken_bond_in_PBE0-D3(BJ)": {"ligand": "SiH3", "distances_Å": {"Ge–Si": 2.381}, "bond_order": 0.95, "relaxed_force_constant_N_per_m": 156, "ligand's_intrinsic_charge_e": -0.04, "ligand's_Bader_charge_e": 0.01, "electronic_energy_to_part_the_unrelaxed_fragments_kJ_per_mol": 312, "their_relaxation_afterwards_kJ_per_mol": {"the rest": 0, "the ligand": -2}}, "ceilings_on_the_rate": {"method": "A rough ceiling, as no path was searched: the equilibrium constant, times the rate at which the two products would rejoin if every collision of hard spheres 5 Å across did so, and at most kT/h. A barrier to rejoining, a change of spin or the need to line up makes the real rate lower, perhaps by powers of ten. It's the forward rate alone, in the high-pressure limit, so a small molecule at a reactor's pressure can be far slower, and a surface far faster. The rates aren't checked against measurements, and an error of 10 kJ/mol changes one 8-fold at 300 °C. The methods share their entropies, whose error can be tenfold too, and isn't in the spread.", "200 °C": {"log10_of_the_rate_per_s": {"ωB97M-V": -15.4, "PBE0-D3(BJ)": -14.7, "r²SCAN-D4": -13.3, "ωB97M(2)": -15.9, "CCSD(T)": -15.7}, "spread_across_methods_in_powers_of_ten": 2.6, "in_ωB97M-V": {"set_by": "the products' parting", "ΔH_kJ_per_mol": 306, "log10_of_the_prefactor_of_exp(−ΔH/RT)_per_s": 18.3}}, "300 °C": {"log10_of_the_rate_per_s": {"ωB97M-V": -9.5, "PBE0-D3(BJ)": -8.9, "r²SCAN-D4": -7.8, "ωB97M(2)": -9.9, "CCSD(T)": -9.8}, "spread_across_methods_in_powers_of_ten": 2.1, "in_ωB97M-V": {"set_by": "the products' parting", "ΔH_kJ_per_mol": 305, "log10_of_the_prefactor_of_exp(−ΔH/RT)_per_s": 18.2}}, "400 °C": {"log10_of_the_rate_per_s": {"ωB97M-V": -5.4, "PBE0-D3(BJ)": -4.9, "r²SCAN-D4": -3.9, "ωB97M(2)": -5.8, "CCSD(T)": -5.6}, "spread_across_methods_in_powers_of_ten": 1.8, "in_ωB97M-V": {"set_by": "the products' parting", "ΔH_kJ_per_mol": 303, "log10_of_the_prefactor_of_exp(−ΔH/RT)_per_s": 18.1}}}, "species": [{"species": "GeMe3(SiH3)", "name": "trimethyl(silyl)germane", "formula": "C3H12GeSi", "spin": "singlet", "starts_relaxed": {"by the learned potential": 16, "by DFT, until clearly higher": 1}, "in_PBE0-D3(BJ)": {"bonds_to_the_centre": [{"ligand": "Me", "count": 3, "distances_Å": {"Ge–C": 1.956}, "bond_order": 0.93, "relaxed_force_constant_N_per_m": 251, "ligand's_intrinsic_charge_e": -0.24}, {"ligand": "SiH3", "count": 1, "distances_Å": {"Ge–Si": 2.381}, "bond_order": 0.95, "relaxed_force_constant_N_per_m": 156, "ligand's_intrinsic_charge_e": -0.04}], "angles_degrees": {"C–Ge–C": [109], "C–Ge–Si": [110]}, "centre's_charge_e": {"intrinsic": 0.75, "Bader": 1.13}, "dipole_moment_D": 1.04, "highest_filled_level_eV": -7.46, "orbital_gap_eV": 7.15, "zero_point_energy_kJ_per_mol": 353.1, "entropy_at_298_K_J_per_mol_K": 408, "strongest_harmonic_infrared_bands_[cm⁻¹,km/mol]": [[830, 293], [883, 70], [940, 79], [2192, 80], [2203, 202]], "atoms_Å": "Ge 0.000 0.000 0.000; C -1.715 -0.902 0.266; H -1.586 -1.743 0.950; H -2.103 -1.280 -0.680; H -2.447 -0.216 0.693; C 0.662 0.636 1.727; H -0.042 1.340 2.173; H 1.625 1.135 1.611; H 0.788 -0.208 2.407; C 1.282 -1.276 -0.744; H 1.407 -2.115 -0.058; H 0.932 -1.660 -1.702; H 2.252 -0.802 -0.893; Si -0.274 1.836 -1.491; H -0.815 1.384 -2.803; H 1.026 2.518 -1.744; H -1.217 2.844 -0.931"}}, {"species": "GeMe3", "name": "trimethylgermanium", "formula": "C3H9Ge", "spin": "doublet", "⟨S²⟩_in_ωB97M-V": 0.751, "starts_relaxed": {"by the learned potential": 16, "by DFT, until clearly higher": 1}, "in_PBE0-D3(BJ)": {"bonds_to_the_centre": [{"ligand": "Me", "count": 3, "distances_Å": {"Ge–C": 1.962}, "bond_order": 0.94, "relaxed_force_constant_N_per_m": 238, "ligand's_intrinsic_charge_e": -0.24}], "angles_degrees": {"C–Ge–C": [110]}, "centre's_charge_e": {"intrinsic": 0.71, "Bader": 1.12}, "centre's_intrinsic_spin_population": 0.85, "dipole_moment_D": 0.63, "highest_filled_level_eV": -5.24, "orbital_gap_eV": 3.33, "zero_point_energy_kJ_per_mol": 285.1, "entropy_at_298_K_J_per_mol_K": 354, "strongest_harmonic_infrared_bands_[cm⁻¹,km/mol]": [[592, 64], [840, 120], [3043, 33], [3132, 24], [3158, 20]], "atoms_Å": "Ge 0.000 0.000 0.000; C 1.305 0.403 -1.408; H 0.815 0.469 -2.379; H 1.784 1.363 -1.193; H 2.074 -0.368 -1.454; C -1.364 1.409 0.058; H -0.885 2.368 0.274; H -2.096 1.201 0.838; H -1.881 1.484 -0.898; C 0.912 -0.106 1.733; H 1.391 0.853 1.950; H 1.676 -0.882 1.718; H 0.201 -0.328 2.529"}}, {"species": "SiH3", "name": "silyl radical", "formula": "H3Si", "smiles": "[SiH3]", "spin": "doublet", "⟨S²⟩_in_ωB97M-V": 0.751}], "run_times": ["search over shapes, conformers and spins, with the learned potential OrbMol-v2, 3 runs (4 to 17 atoms): 11 to 65 s each on 4 vCPUs (AMD EPYC).", "PBE0-D3(BJ) relaxations and vibrations, in the DFT code (17 atoms): 76 s on 8 vCPUs (AMD EPYC).", "single points in four functionals, with PBE0's charges and bond orders, in the DFT code (17 atoms): 56 s on 8 vCPUs (AMD EPYC).", "PBE0-D3(BJ) relaxations and vibrations, in the DFT code, 2 runs (4 to 13 atoms): 9 to 67 s each on 4 vCPUs (AMD EPYC).", "single points in four functionals, with PBE0's charges and bond orders, in the DFT code, 2 runs (4 to 13 atoms): 11 to 63 s each on 4 vCPUs (AMD EPYC).", "CCSD(T) in a triple-zeta basis, and MP2 in a quadruple-zeta one, in the DFT code, 2 runs (13 to 17 atoms): 96 to 117 s each on 16 vCPUs (AMD EPYC).", "CCSD(T) in a triple-zeta basis, and MP2 in a quadruple-zeta one, in the DFT code (4 atoms): 4 s on 4 vCPUs (AMD EPYC).", "PBE0-D3(BJ) single points of the two unrelaxed fragments, in the DFT code (13 atoms): 6 s on 4 vCPUs (AMD EPYC)."]}